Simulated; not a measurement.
{"formula": "FeNi3P2", "space_group": "Ibam", "property": "electric field gradients and quadrupole couplings", "method": {"name": "r²SCAN", "program": "our DFT code", "known_error": "In our tests on 74 crystals, 83 quadrupole couplings of various elements lay typically 10% from the measured ones, and within 25% four times in five, though small ones can be far off."}, "notes": ["The gradients are for atoms at rest. Vzz is the tensor's principal value of largest size. A coupling is the size of eQVzz/h, for the isotope's tabulated quadrupole moment Q (Stone, IAEA, INDC(NDS)-0833, 2021). A site's number counts its element's sites in the structure's order.", "The remaining notes are on the crystal's structure and ground state.", "r²SCAN puts the magnetic metals Cr, Fe and Co too low in energy beside many of their compounds, so one that has been made can seem unstable, most of all where that element is among its competing phases."], "caution": "Some of these results are doubtful; see the notes after them.", "structure": {"cell": {"a": 4.859, "b": 11.08, "c": 4.964}, "sites": [["Fe", "4a", 0, 0, 0.25], ["Ni", "4b", 0.5, 0, 0.25], ["Ni", "8j", 0.2467, 0.3165, 0], ["P", "8j", 0.2324, 0.124, 0]], "relaxed_in": "r²SCAN", "starting_structure": "a calculated one from the Alexandria database"}, "values": {"sites": {"Fe": {"Vzz_1e21_V_per_m2": -1.32, "asymmetry": 0.26}, "Ni1": {"Vzz_1e21_V_per_m2": -2.01, "asymmetry": 0.59, "Vzz_axis": "along a (towards a neighbouring Fe)", "isotope": "61Ni", "quadrupole_coupling_size_MHz": 7.87, "highest_NQR_line_MHz": 4.15}, "Ni2": {"Vzz_1e21_V_per_m2": 1.96, "asymmetry": 0.52, "Vzz_axis": "at 69° to its shortest bond (to P)", "isotope": "61Ni", "quadrupole_coupling_size_MHz": 7.67, "highest_NQR_line_MHz": 4.01}, "P": {"Vzz_1e21_V_per_m2": -4.91, "asymmetry": 0.48}}}, "ground_state": {"method": "r²SCAN", "program": "our DFT code", "energy_above_hull_meV_per_atom": 67, "magnetic_order": "none"}, "notes_on_the_results": {"notes": ["By Löwdin's projections, Ni1's d orbitals hold 8.89 electrons, and dxy + dx²−y² − (dxz + dyz)/2 − dz² is +0.05, with z along the axis of Vzz; Ni2's d orbitals hold 8.91 electrons, and dxy + dx²−y² − (dxz + dyz)/2 − dz² is 0.00, with z along the axis of Vzz. These counts move charge from anions to cations, so they compare only between sites with like neighbours, and to about 0.03 electron. A positive imbalance makes Vzz more positive, but uneven p orbitals, which aren't counted, often outweigh it.", "The gradient at Ni1 and Ni2 is less sure than the known error says. In our repeats of gradients over 0.3 × 10²¹ V/m² that passed our other checks, our DFT code's and VASP's sizes differed by over a quarter at 17 of 48 sites of Ni and 12 of 44 of Ir, against 4% of all others.", "At Fe and P, a coarser mesh of k-points may change the gradient by up to a quarter, or by 0.04 × 10²¹ V/m² where it is small."]}, "run_times": {"this_property": ["Our DFT code, r²SCAN single point with electric field gradients (12 atoms, 1,600 k-points): 19 s on 16 vCPUs (AMD EPYC).", "Our DFT code, r²SCAN single point with electric field gradients (12 atoms, 600 k-points): 36 s on 4 vCPUs (AMD EPYC).", "Our DFT code, r²SCAN single point (12 atoms, 600 k-points): 43 s on 4 vCPUs (AMD EPYC).", "Together these used 10 vCPU-minutes."]}}